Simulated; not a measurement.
{"material": "amorphous Al₀.₈Er₀.₂O₁.₅ on 4H-SiC", "family": "amorphous insulators on GaN and silicon carbide", "design": {"channel": "4H-SiC", "host": "Al", "guest": "Er", "share": 0.2, "nitrogen": 0}, "what": "one cell of amorphous Al₀.₈Er₀.₂O₁.₅", "formula": "Al37Er9O69", "method": "Quenched from the melt with the learned potential PET-MAD, which also gave the vibrations, and relaxed with its cell in r²SCAN (our DFT code). The gap with vibrations is from one snapshot, so its difference from the gap at rest is noisy. A gap is at Γ. It passes over one filled level for every 20 anions, and up to as many empty ones that are spread over fewer than ten atoms. Our DFT code is version 0.2.0, and VASP is version 6.6.1, in our patched build r10. PET-MAD gives forces in two ways, as the gradient of its energy and by a quicker direct prediction, which needn't agree with it. This cell was quenched with the gradient, and the glasses in the method's own check against measurements with the direct forces. The optical permittivity is from r²SCAN in VASP.", "check_against_measurements": {"summary": "Barriers for holes were compared with 18 photoemission values from three groups, mostly of simple oxides on GaN. A change of insulator within one group's values was 0.63 eV off, against 1.03 eV for predicting no change, but among the metal oxides alone it was hardly better than predicting no change. Barriers for electrons failed the same check (1.6 eV off, no better than no change), and oxynitrides, the interface's own dipole and the other properties are unchecked.", "properties": {"barrier for holes": {"bar": "missed, with an error in a change of 0.63 eV, where 0.5 was allowed and predicting no change gives 1.03", "least_change_taken_as_resolved": "0.65 eV"}}, "failed": {"barrier for electrons": "an error in a change of 1.63 eV, against a bar of 0.50 and 1.60 for predicting no change"}}, "known_limit": "Against 12 measured cases on GaN and SiC, ten of this method's conduction edges were within about 0.8 eV, as often high as low. MgO's was about 3 eV too low, and that of an oxide of Al and Ti 1.5 eV too high. So a change in the barrier for electrons between insulators was no better than predicting none. Where our DFT code holds a lanthanide's 4f shell in the core, it uses pslibrary's PAW files with an added f projector. That projector was set by agreement with VASP, so a repeat in VASP isn't wholly independent.", "caveats": ["The learned potential treated Er as Y. DFT has Er with its 4f shell in the core, so the edges leave out any 4f levels.", "By our own rule, a cell is partly crystallised if its cations' strongest Bragg peak is over half a perfect crystal's. Glassy ones have 0.15 to 0.4 of it, and some lie between.", "The hybrid's gaps of these glasses can miss those of real films by about 2 eV either way. Silica's is 9.9 eV against a measured 8.9 (Afanas'ev and Stesmans, 2000), and MgO's barriers on GaN are 2.3 eV for holes and 0.1 for electrons, against a measured 1.2 and 2.8 (Supardan and colleagues, 2019)."], "quench_ps": 13.8, "partly_crystallised": false, "density_g_cm3": 4.273, "optical_permittivity_zz": 2.875, "gap_ev": {"r2scan": 4.171, "hse06": 5.246, "dielectric_dependent_pbe0": 6.945, "dielectric_dependent_pbe0_with_vibrations": 6.439}, "cations": {"Al": {"anions_around": 4.351, "median_bond_angstrom": 1.788}, "Er": {"anions_around": 7.0, "median_bond_angstrom": 2.339}}, "largest_force_left_ev_angstrom": 0.009, "structure_from_learned_potential": {"lattice_angstrom": [[11.26, 0.0, 0.0], [0.0, 11.26, 0.0], [0.0, 0.0, 11.26]], "sites_fractional": [["O", 0.7057, 0.4869, 0.8217], ["Al", 0.0142, 0.8872, 0.8992], ["Al", 0.7146, 0.3634, 0.9309], ["O", 0.0856, 0.5224, 0.5317], ["O", 0.4639, 0.8646, 0.9742], ["O", 0.508, 0.1526, 0.5461], ["O", 0.595, 0.3396, 0.3386], ["Al", 0.0864, 0.6073, 0.8361], ["O", 0.036, 0.6954, 0.1729], ["O", 0.4048, 0.1865, 0.3087], ["O", 0.5933, 0.9061, 0.5076], ["O", 0.8793, 0.3442, 0.4176], ["O", 0.2353, 0.0519, 0.074], ["O", 0.4628, 0.5361, 0.7495], ["O", 0.6164, 0.2101, 0.1421], ["Al", 0.5005, 0.5423, 0.5906], ["Er", 0.4588, 0.9992, 0.3889], ["O", 0.727, 0.2261, 0.5511], ["O", 0.3018, 0.4418, 0.9255], ["Er", 0.4797, 0.7886, 0.1419], ["Al", 0.8773, 0.2743, 0.5633], ["Al", 0.1786, 0.6727, 0.1115], ["Al", 0.597, 0.2758, 0.4902], ["Er", 0.0695, 0.175, 0.1007], ["Al", 0.4672, 0.9733, 0.8685], ["O", 0.2831, 0.2295, 0.5145], ["Al", 0.2612, 0.2465, 0.3424], ["Al", 0.8346, 0.5307, 0.7487], ["Al", 0.6448, 0.5779, 0.0953], ["O", 0.1924, 0.2169, 0.9227], ["O", 0.3381, 0.0586, 0.8354], ["O", 0.0202, 0.4717, 0.2509], ["O", 0.5099, 0.5695, 0.9997], ["O", 0.7157, 0.9969, 0.0615], ["O", 0.7069, 0.0863, 0.3152], ["Al", 0.2246, 0.939, 0.1774], ["O", 0.5105, 0.3777, 0.5672], ["O", 0.2464, 0.4119, 0.3662], ["O", 0.0437, 0.8291, 0.3784], ["Al", 0.308, 0.493, 0.7477], ["O", 0.5474, 0.1039, 0.9118], ["Al", 0.9513, 0.9934, 0.579], ["O", 0.1318, 0.4392, 0.7713], ["O", 0.048, 0.2738, 0.5802], ["Al", 0.4966, 0.2744, 0.22], ["O", 0.9031, 0.6338, 0.428], ["O", 0.623, 0.553, 0.4753], ["O", 0.3482, 0.3219, 0.7379], ["Al", 0.5528, 0.4999, 0.8616], ["Al", 0.6321, 0.0599, 0.1784], ["Al", 0.1568, 0.3676, 0.9156], ["Al", 0.3043, 0.7932, 0.4085], ["O", 0.1214, 0.6065, 0.9853], ["O", 0.8899, 0.411, 0.6589], ["O", 0.207, 0.6701, 0.4139], ["Al", 0.9094, 0.4909, 0.364], ["O", 0.7465, 0.461, 0.0524], ["Al", 0.6299, 0.5004, 0.3336], ["Al", 0.4909, 0.8372, 0.6107], ["O", 0.4212, 0.3492, 0.1122], ["O", 0.3373, 0.5249, 0.5793], ["Er", 0.1968, 0.8226, 0.7073], ["Er", 0.7793, 0.2884, 0.2446], ["O", 0.7762, 0.493, 0.2759], ["O", 0.3409, 0.8453, 0.5588], ["Al", 0.3792, 0.4854, 0.0581], ["Al", 0.922, 0.7878, 0.6897], ["O", 0.0479, 0.7676, 0.5965], ["O", 0.5607, 0.3516, 0.9083], ["O", 0.4404, 0.7935, 0.3411], ["O", 0.8189, 0.6679, 0.6761], ["O", 0.7604, 0.0284, 0.8155], ["Al", 0.2307, 0.5244, 0.4714], ["O", 0.8288, 0.886, 0.5878], ["Al", 0.0471, 0.6925, 0.4617], ["O", 0.0708, 0.9654, 0.2097], ["Al", 0.402, 0.2675, 0.605], ["O", 0.0168, 0.7473, 0.8141], ["O", 0.5132, 0.9714, 0.2088], ["Er", 0.9489, 0.5376, 0.0621], ["O", 0.2694, 0.7948, 0.1383], ["O", 0.2271, 0.6387, 0.7632], ["O", 0.94, 0.5392, 0.8612], ["Er", 0.4008, 0.2405, 0.9125], ["O", 0.9711, 0.9392, 0.744], ["Al", 0.2053, 0.0533, 0.9173], ["O", 0.8409, 0.8849, 0.234], ["O", 0.5249, 0.9331, 0.7275], ["Al", 0.9077, 0.0775, 0.8035], ["O", 0.1694, 0.9028, 0.885], ["Al", 0.8536, 0.0343, 0.2952], ["O", 0.2639, 0.5432, 0.155], ["O", 0.2572, 0.9367, 0.3411], ["O", 0.1124, 0.0133, 0.5594], ["O", 0.5482, 0.6966, 0.614], ["O", 0.5531, 0.5694, 0.2204], ["Al", 0.0474, 0.417, 0.639], ["Al", 0.0977, 0.9856, 0.382], ["Al", 0.7846, 0.8552, 0.0841], ["Al", 0.1699, 0.4312, 0.2278], ["O", 0.0116, 0.0641, 0.9233], ["Al", 0.6982, 0.0989, 0.9387], ["O", 0.1425, 0.142, 0.371], ["O", 0.6922, 0.7278, 0.0906], ["Er", 0.7192, 0.7265, 0.5138], ["O", 0.9032, 0.1522, 0.2018], ["O", 0.7868, 0.229, 0.9335], ["O", 0.1963, 0.2826, 0.198], ["Er", 0.6752, 0.039, 0.6327], ["Al", 0.9895, 0.8292, 0.231], ["O", 0.8957, 0.1287, 0.652], ["O", 0.0469, 0.3718, 0.0263], ["Al", 0.143, 0.1656, 0.5272], ["O", 0.917, 0.8431, 0.0108], ["O", 0.9389, 0.0321, 0.4234]]}, "structure_after_r2scan": {"lattice_angstrom": [[11.272, 0.01, 0.034], [0.01, 10.899, -0.03], [0.034, -0.03, 11.412]], "sites_fractional": [["O", 0.7077, 0.4932, 0.8293], ["Al", 0.0064, 0.8942, 0.9007], ["Al", 0.7171, 0.3583, 0.9263], ["O", 0.0874, 0.5301, 0.5374], ["O", 0.4723, 0.8492, 0.9719], ["O", 0.5064, 0.1467, 0.5382], ["O", 0.5929, 0.3393, 0.3364], ["Al", 0.0881, 0.6105, 0.8359], ["O", 0.0409, 0.6933, 0.1741], ["O", 0.4055, 0.1844, 0.305], ["O", 0.5963, 0.9025, 0.5083], ["O", 0.8649, 0.351, 0.4145], ["O", 0.2393, 0.0503, 0.0783], ["O", 0.4622, 0.5352, 0.7518], ["O", 0.6233, 0.2141, 0.1401], ["Al", 0.5013, 0.5426, 0.5939], ["Er", 0.4721, 0.9957, 0.3833], ["O", 0.7256, 0.2204, 0.5472], ["O", 0.302, 0.4389, 0.9233], ["Er", 0.482, 0.7824, 0.1414], ["Al", 0.8723, 0.2794, 0.5595], ["Al", 0.1814, 0.6743, 0.1084], ["Al", 0.5979, 0.2717, 0.4845], ["Er", 0.0659, 0.1699, 0.0975], ["Al", 0.4756, 0.963, 0.8702], ["O", 0.2848, 0.2389, 0.5119], ["Al", 0.2616, 0.2466, 0.3381], ["Al", 0.8346, 0.5354, 0.7536], ["Al", 0.6473, 0.5677, 0.1021], ["O", 0.1922, 0.2086, 0.9207], ["O", 0.3469, 0.0496, 0.8382], ["O", 0.0083, 0.4671, 0.2445], ["O", 0.5121, 0.5641, 0.0029], ["O", 0.7222, 0.9938, 0.0601], ["O", 0.7046, 0.0863, 0.3132], ["Al", 0.2295, 0.9408, 0.1861], ["O", 0.5174, 0.3761, 0.5693], ["O", 0.2394, 0.4151, 0.3619], ["O", 0.044, 0.8304, 0.3811], ["Al", 0.3085, 0.4918, 0.7471], ["O", 0.5474, 0.0985, 0.9227], ["Al", 0.9517, 0.0045, 0.585], ["O", 0.1322, 0.4354, 0.7707], ["O", 0.0432, 0.28, 0.5706], ["Al", 0.4969, 0.2726, 0.215], ["O", 0.9011, 0.6382, 0.4303], ["O", 0.6173, 0.5598, 0.4727], ["O", 0.3512, 0.3154, 0.737], ["Al", 0.5532, 0.5024, 0.8625], ["Al", 0.6376, 0.0587, 0.1745], ["Al", 0.1566, 0.364, 0.9145], ["Al", 0.3083, 0.7951, 0.4137], ["O", 0.1224, 0.61, 0.9829], ["O", 0.8869, 0.4167, 0.6584], ["O", 0.2083, 0.6724, 0.416], ["Al", 0.8993, 0.4976, 0.3566], ["O", 0.7506, 0.4459, 0.0559], ["Al", 0.6206, 0.5054, 0.3338], ["Al", 0.4907, 0.8389, 0.6127], ["O", 0.4201, 0.3377, 0.1024], ["O", 0.3388, 0.5218, 0.5794], ["Er", 0.1905, 0.8305, 0.7073], ["Er", 0.7773, 0.2972, 0.2386], ["O", 0.7653, 0.5063, 0.2707], ["O", 0.341, 0.844, 0.5636], ["Al", 0.378, 0.4808, 0.0565], ["Al", 0.9206, 0.7961, 0.6912], ["O", 0.046, 0.7761, 0.5973], ["O", 0.5643, 0.3462, 0.901], ["O", 0.443, 0.7939, 0.3428], ["O", 0.8174, 0.6735, 0.6794], ["O", 0.7543, 0.0141, 0.8106], ["Al", 0.2314, 0.5241, 0.4737], ["O", 0.8277, 0.894, 0.589], ["Al", 0.0473, 0.6927, 0.4675], ["O", 0.0745, 0.968, 0.2136], ["Al", 0.4049, 0.2655, 0.6025], ["O", 0.0167, 0.7511, 0.8096], ["O", 0.5182, 0.9677, 0.2034], ["Er", 0.952, 0.5409, 0.0567], ["O", 0.2764, 0.7949, 0.1398], ["O", 0.2268, 0.6427, 0.7613], ["O", 0.942, 0.5385, 0.8621], ["Er", 0.4039, 0.2385, 0.9081], ["O", 0.9702, 0.9504, 0.7454], ["Al", 0.2215, 0.0459, 0.9253], ["O", 0.8459, 0.8863, 0.2338], ["O", 0.5298, 0.9365, 0.7267], ["Al", 0.8944, 0.0918, 0.8111], ["O", 0.163, 0.905, 0.886], ["Al", 0.8544, 0.0398, 0.2999], ["O", 0.2604, 0.5382, 0.1506], ["O", 0.26, 0.9392, 0.3454], ["O", 0.1133, 0.0178, 0.5612], ["O", 0.5535, 0.6967, 0.6235], ["O", 0.5421, 0.5644, 0.2177], ["Al", 0.0445, 0.4212, 0.6407], ["Al", 0.0975, 0.9884, 0.3867], ["Al", 0.7893, 0.8487, 0.0875], ["Al", 0.1613, 0.43, 0.226], ["O", 0.9862, 0.0629, 0.9364], ["Al", 0.6981, 0.087, 0.9342], ["O", 0.1424, 0.1461, 0.3738], ["O", 0.6921, 0.7225, 0.0988], ["Er", 0.7196, 0.7278, 0.5222], ["O", 0.9028, 0.1583, 0.2034], ["O", 0.791, 0.2194, 0.908], ["O", 0.1928, 0.2781, 0.1959], ["Er", 0.6785, 0.0366, 0.6322], ["Al", 0.9932, 0.8282, 0.2368], ["O", 0.8915, 0.141, 0.6595], ["O", 0.046, 0.3695, 0.0238], ["Al", 0.1461, 0.1728, 0.5262], ["O", 0.9158, 0.8249, 0.0077], ["O", 0.938, 0.0398, 0.4279]]}, "run_times": ["r²SCAN and HSE06 on the channel's crystal in our DFT code (8 atoms): 8 s on 16 vCPUs (Intel Xeon).", "melt and quench of the insulator on the channel with PET-MAD, 10 runs (290 atoms): 1,156 to 3,574 s each on 16 vCPUs (AMD EPYC, Intel Xeon).", "r²SCAN relaxation of the stack in our DFT code, 10 runs (386 atoms): 184 to 381 s each on 16 vCPUs (AMD EPYC, Intel Xeon).", "melt, quench and vibrations of the glass with PET-MAD, on its energy's gradient, 6 runs (115 atoms): 2,101 to 4,535 s each on 4 vCPUs (AMD EPYC, Intel Xeon).", "r²SCAN relaxation of the glass in our DFT code, 6 runs (115 atoms): 203 to 601 s each on 16 vCPUs (AMD EPYC, Intel Xeon).", "levels of the glass in our DFT code, once with HSE06 and twice with dielectric-dependent PBE0, 6 runs (115 atoms): 159 to 315 s each on 16 vCPUs (AMD EPYC, Intel Xeon)."]}